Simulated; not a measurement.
{"formula": "Ni3(AsO4)2", "space_group": "P2_1/c", "property": "effective masses", "method": {"name": "r²SCAN+U without spin–orbit coupling or phonons, as the bare bands' conductivity masses, averaged over each edge's carriers at 300 K", "program": "The DFT code and BoltzTraP2 26.3.1"}, "notes": ["A carrier's mass is the harmonic mean over directions.", "The distance to the next band is the least at one k-point, among the states within 0.1 eV of the edge.", "The moments are held in their order, which a real crystal may have lost at 300 K. Another order, even of nearly the same energy, can halve or double a heavy mass.", "Values are capped at 50 mₑ. A heavier mass is only rough, and the interpolation's noise can make it far too light.", "These masses can depend strongly on the U, and with the same U two codes differed by a quarter in one of our tests. Real carriers in such a crystal may hop as small polarons, which are left out.", "Coordinates of k are in the reciprocal axes of the conventional cell.", "The remaining notes are on the crystal's structure and ground state.", "In our tests on oxides of divalent Mn or Ni, the gap in r²SCAN with a U was mostly too narrow, by up to 1.8 eV.", "r²SCAN+U can choose the wrong magnetic order, or give one to a crystal that really has none."], "caution": "Some of these results are doubtful; see the notes after them.", "structure": {"cell": {"a": 5.776, "b": 9.574, "c": 10.203, "beta": 92.88}, "sites": [["Ni", "4e", 0.1162, 0.1348, 0.4657], ["Ni", "4e", 0.358, 0.1364, 0.216], ["Ni", "4e", 0.3614, 0.6228, 0.5578], ["As", "4e", 0.1254, 0.0561, 0.7953], ["As", "4e", 0.3663, 0.6565, 0.8812], ["O", "4e", 0.1139, 0.0044, 0.1325], ["O", "4e", 0.1179, 0.0072, 0.6356], ["O", "4e", 0.1327, 0.2329, 0.8057], ["O", "4e", 0.1553, 0.7326, 0.965], ["O", "4e", 0.368, 0.019, 0.3815], ["O", "4e", 0.3727, 0.5111, 0.3771], ["O", "4e", 0.3839, 0.7251, 0.729], ["O", "4e", 0.3969, 0.2444, 0.5468]], "relaxed_in": "r²SCAN+U (U = 2.4 eV on Ni)", "starting_structure": "a measured one from the Crystallography Open Database"}, "values": {"electron_mass_mₑ": 0.4, "electron_masses_by_direction_mₑ": {"at 16° from the normal to the ab plane": 0.42, "across that direction": 0.4}, "electron_density_of_states_mass_mₑ": 0.39, "effective_density_of_conduction_states_at_300_K_per_cm3": 6.2e+18, "conduction_bottom_at": "Γ", "distance_to_the_next_conduction_band_of_its_spin_eV": 0.69, "hole_mass_mₑ": 9.6, "hole_masses_by_direction_mₑ": {"at 7° from a": 4.8, "at 7° from the normal to the ab plane": 10, "along b": "over 50"}, "hole_density_of_states_mass_mₑ": 8.6, "effective_density_of_valence_states_at_300_K_per_cm3": 6.3e+20, "valence_top_at": "zone-boundary point k = (0, 0.5, 0)", "distance_to_the_next_valence_band_of_its_spin_eV": 0.0}, "ground_state": {"method": "r²SCAN+U", "program": "dft", "energy_above_hull_meV_per_atom": 0, "magnetic_order": "antiferromagnetic"}, "notes_on_the_results": {"notes": ["The valence band comes within 0.02 eV of its top at Γ too.", "Holes, whose edge lies at the zone-boundary point k = (0, 0.5, 0): 4.76 mₑ at 7° from a, 10.2 at 7° from the normal to the ab plane and 210 along b, with a harmonic mean of 9.59. Their band comes within 0.02 eV of that edge at Γ, where the gap counts as direct. Their density-of-states mass, with all bands and valleys, is 8.59 mₑ. At the edge's own wavevector, the next band of its spin lies 0.06 eV lower. Among the states within 0.1 eV of the edge, that vertical distance falls to zero."], "on_the_method": {"known_error": "We have no test on magnets or on bands as narrow as its holes', whose masses depend strongly on the functional and the U, and whose real carriers often hop as small polarons."}}, "run_times": {"this_property": ["r²SCAN+U single point with band energies, 8 runs (52 atoms, 72 k-points, spin-polarised): from 2.5 min (bands at 32 k-points) to 7.4 min (bands at 160 k-points) on 16 vCPUs, summing to 45 min.", "BoltzTraP2, band interpolation and Boltzmann transport (52 atoms, 24 bands, 316 irreducible k-points): 22 s on 4 vCPUs (AMD EPYC).", "Together these used 12 vCPU-hours."]}}